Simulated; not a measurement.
{"formula": "Zr4InN2", "space_group": "Cmcm", "property": "electric field gradients and quadrupole couplings", "method": {"name": "r²SCAN", "program": "dft", "known_error": "In our tests on 74 crystals, 83 quadrupole couplings of various elements lay typically 10% from the measured ones, and within 25% four times in five, though small ones can be far off."}, "notes": ["The gradients are for atoms at rest. Vzz is the tensor's principal value of largest size. A coupling is the size of eQVzz/h, for the isotope's tabulated quadrupole moment Q (Stone, IAEA, INDC(NDS)-0833, 2021). A site's number counts its element's sites in the structure's order.", "Spin–orbit coupling is left out, which can move the gradients at and beside In. In our tests it moved some heavy elements' by next to nothing, and Bi's in Bi₂Se₃ by over half."], "caution": "Some of these results are doubtful; see the notes after them.", "values": {"sites": {"Zr1": {"Vzz_1e21_V_per_m2": 4.74, "asymmetry": 0.19, "isotope": "91Zr", "quadrupole_coupling_size_MHz": 20.2, "highest_NQR_line_MHz": 6.01}, "Zr2": {"Vzz_1e21_V_per_m2": 8.82, "asymmetry": 0.11, "isotope": "91Zr", "quadrupole_coupling_size_MHz": 37.6, "highest_NQR_line_MHz": 11.2}, "Zr3": {"Vzz_1e21_V_per_m2": 4.39, "asymmetry": 0.88, "isotope": "91Zr", "quadrupole_coupling_size_MHz": 18.7, "highest_NQR_line_MHz": 5.04}, "In": {"Vzz_1e21_V_per_m2": 9.21, "asymmetry": 0.03, "Vzz_axis": "along a", "isotope": "115In", "quadrupole_coupling_size_MHz": 172, "highest_NQR_line_MHz": 28.6}, "N": {"Vzz_1e21_V_per_m2": -0.91, "asymmetry": 0.81, "isotope": "14N", "quadrupole_coupling_size_MHz": 0.452, "highest_NQR_line_MHz": 0.431}}}, "structure": {"cell": {"a": 3.43, "b": 11.416, "c": 11.84}, "sites": [["Zr", "4a", 0, 0, 0], ["Zr", "4c", 0, 0.4101, 0.25], ["Zr", "8f", 0, 0.2562, 0.5996], ["In", "4c", 0, 0.1098, 0.25], ["N", "8f", 0, 0.3678, 0.0609]], "relaxed_in": "r²SCAN", "starting_structure": "a calculated one from the Alexandria database"}, "ground_state": {"method": "r²SCAN", "program": "dft", "energy_above_hull_meV_per_atom": 87, "magnetic_order": "none"}, "notes_on_the_results": {"notes": ["By Löwdin's projections, In's p orbital along the axis of Vzz holds 0.78 electrons, and the two across it 0.95 each on average. These counts move charge from anions to cations, so they compare only between sites with like neighbours, and to about 0.03 electron. In our tests an imbalance of under 0.2 electron followed the gradient poorly.", "At Zr1, Zr2, Zr3 and N, a coarser mesh of k-points may change the gradient by up to a quarter, or by 0.04 × 10²¹ V/m² where it is small.", "Where the asymmetry is near 1, Vzz's sign and axis say little."]}, "run_times": {"this_property": ["r²SCAN single point with electric field gradients, 2 runs (14 atoms): 10 s (450 k-points) and 17 s (900 k-points) on 16 vCPUs (AMD EPYC).", "r²SCAN single point (14 atoms, 450 k-points): 16 s on 16 vCPUs (AMD EPYC).", "Together these used 11 vCPU-minutes."]}}